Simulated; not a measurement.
{"reaction": "Nb(NMe2)5 → NbH(NMe2)4 + MeN=CH2", "what": "β-Hydride elimination from NMe2 in pentakis(dimethylamido)niobium, in the gas", "ligands": {"NMe2": "dimethylamido"}, "about": "Each species is calculated as one uncharged molecule in vacuum, in its lowest form found, whatever its form in a real solid, liquid or vapour. Molecules are chosen to fill series, and some have never been made.", "series": ["β-Hydride elimination from NMe2 in M(NMe2)5, in the gas", "β-Hydride elimination from X in NbX5, in the gas"], "method": {"program": "The DFT code, in Gaussian basis sets, with all electrons and scalar relativity (X2C).", "structures": "Shapes, conformers and spins were searched with the learned potential OrbMol-v2. The lowest few of each spin were then relaxed in PBE0-D3(BJ), which also gave the harmonic vibrations. That used x2c-TZVPPall on C and H, and the energies' basis on other atoms.", "energies": "Single points on those structures, each with a search for lower electronic states, in x2c-TZVPPall (quadruple zeta from K on) with added diffuse functions, and with no counterpoise correction. Open shells are unrestricted, and so is a singlet where that lowers it. Each species has the spin that is lowest in ωB97M-V, which is the main method. ωB97M(2) is a double hybrid.", "CCSD(T)": "On restricted Hartree–Fock orbitals, in x2c-TZVPPall, plus MP2's change on going to x2c-QZVPPall with added diffuse functions. Hf to Hg instead have cc-pwCVTZ-PP and cc-pwCVQZ-PP, with core potentials. The valence is correlated, with any shells just under it, and the rest is frozen. It isn't extrapolated to a complete basis.", "thermal_terms": "An ideal gas at 1 bar, of rigid rotors with PBE0-D3(BJ)'s unscaled harmonic vibrations. The entropy of modes under about 100 cm⁻¹ is damped by Grimme's formula. Only one conformer counts, so entropies and free energies of floppy molecules are rough. All the methods share these terms, and the spin–orbit shift.", "charges_and_bond_orders": "Intrinsic charges and spin populations come from the DFT code's own form of intrinsic atomic orbitals, and bond orders are Wiberg–Mayer indices in similar orbitals.", "spin_orbit_coupling": "Its shift is that of self-consistent two-component PBE0, in a triple-zeta basis with spin–orbit core potentials on heavy atoms. A light degenerate radical has its first-order lowering instead, and a free F, Cl or Br atom has its hydride's shift plus that lowering (an atom's from the DFT code's built-in PBE atom)."}, "check_against_measurements": "This kind of step is unchecked, as the check had no such case. On 16 measured enthalpies of reductive elimination (of H2, CH4, SiH4 or a halogen, mostly from groups 13 and 14), ωB97M-V is off by a mean of 11 kJ/mol (3.7%), and passes the marks that were set beforehand.", "check_of_the_search": "Of 139 random reactions that were searched again, with 2.5 times the effort and other random starts, 0 of 263 species and 2 of 32 saddles came out over 4 kJ/mol lower. The largest fall in a barrier was 41 kJ/mol (13%). The reaction enthalpies moved by a mean of 0.1 kJ/mol (0.04%). That leaves out 1 whose repeat hadn't ended.", "products_less_reactants": {"enthalpy_at_298_K_kJ_per_mol": {"ωB97M-V": 151.2, "PBE0-D3(BJ)": 159.1, "r²SCAN-D4": 164.0, "ωB97M(2)": 160.1, "CCSD(T)": 158.1}, "agreement": "The 5 values agree on its sign. They span 13 kJ/mol, or 8% of ωB97M-V's.", "its_parts_kJ_per_mol": {"ωB97M-V electronic energy": 166.3, "spin–orbit shift": 0.0, "PBE0-D3(BJ) zero-point energy": -17.6, "heating to 298 K": 2.5}, "PBE0-D3(BJ)_entropy_at_298_K_J_per_mol_K": 208, "ωB97M-V_Gibbs_energy_at_1_bar_kJ_per_mol": {"298 K": 89, "500 K": 48, "700 K": 9}, "D3(BJ)_dispersion's_part_of_PBE0's_value_kJ_per_mol": 30.6}, "barrier": {"path": "One step, in the reactant's spin, in which a hydrogen moves from the ligand's β carbon to the centre, through a four-membered ring. No other mechanism was searched, and one may be faster.", "search": "It's the lowest found in 48 tries with the learned potential OrbMol-v2, refined in PBE0-D3(BJ). It was followed downhill to both sides in PBE0-D3(BJ) too. ", "check_against_measurements": "This reaction counts as unchecked, as the check had too few cases like it. A check on 9 measured activation energies (of β-hydride elimination from alkyls of B, Al and Ga, and of the decay of SiH4, Si2H6 and GeH4) missed its marks, as only 5 gave a saddle in PBE0. With ωB97M-V added for such saddles, 9 of the same cases give one, and ωB97M-V is off by a mean of 10 kJ/mol (6.3%), and most on Si2H6, whose saddle lies under its products. Its changes between like molecules are 83% off, and too few are clear for a verdict.", "notes": ["In enthalpy the saddle lies below the separate products, so parting those takes more than this barrier."], "from_the_separate_reactants_to_the_saddle_without_tunnelling": {"enthalpy_at_298_K_kJ_per_mol": {"ωB97M-V": 146.5, "PBE0-D3(BJ)": 156.5, "r²SCAN-D4": 152.9, "ωB97M(2)": 149.3, "CCSD(T)": 146.4}, "agreement": "The 5 values agree on its sign. They span 10 kJ/mol, or 7% of ωB97M-V's.", "its_parts_kJ_per_mol": {"ωB97M-V electronic energy": 158.8, "spin–orbit shift": 0.0, "PBE0-D3(BJ) zero-point energy": -11.6, "heating to 298 K": -0.7}, "PBE0-D3(BJ)_entropy_at_298_K_J_per_mol_K": 4, "ωB97M-V_Gibbs_energy_at_1_bar_kJ_per_mol": {"298 K": 145, "500 K": 145, "700 K": 146}, "D3(BJ)_dispersion's_part_of_PBE0's_value_kJ_per_mol": -1.6}, "saddle_in_PBE0-D3(BJ)": {"imaginary_wavenumber_cm⁻¹": 106, "breaking": [{"bond": "C–H", "length_Å": 2.045, "order": 0.11}, {"bond": "Nb–N", "length_Å": 2.653, "order": 0.18}], "forming": [{"bond": "Nb–H", "length_Å": 1.808, "order": 0.66}], "moving_hydrogen's_intrinsic_charge_e": -0.24, "centre's_intrinsic_charge_e": 1.36, "atoms_Å": "Nb 0.000 0.000 0.000; C -2.176 -0.632 1.884; N -1.919 -0.427 0.475; C -3.142 -0.534 -0.268; H -2.571 -1.642 2.075; H -2.920 0.082 2.267; H -1.272 -0.515 2.483; H -3.626 -1.510 -0.103; H -2.956 -0.409 -1.332; H -3.872 0.230 0.043; C 1.365 -0.352 2.584; N 1.100 -1.048 1.338; C 1.716 -2.348 1.386; H 0.935 0.650 2.589; H 0.948 -0.901 3.442; H 2.446 -0.255 2.759; H 1.266 -2.979 2.167; H 2.784 -2.258 1.635; H 1.625 -2.853 0.430; C -1.307 2.555 1.142; N -0.133 1.881 0.637; C 1.018 2.751 0.744; H -2.195 1.948 0.992; H -1.210 2.781 2.214; H -1.452 3.513 0.626; H 1.903 2.273 0.329; H 0.846 3.696 0.211; H 1.221 3.008 1.794; C -0.379 -1.909 -2.156; N -0.024 -2.435 -1.052; C -0.961 -3.322 -0.399; H -0.894 -0.018 -1.572; H 0.341 -1.338 -2.731; H -1.348 -2.113 -2.624; H -0.561 -4.339 -0.428; H -1.951 -3.321 -0.871; H -1.071 -3.044 0.649; C 1.286 1.315 -2.457; N 1.470 0.450 -1.322; C 2.686 -0.315 -1.451; H 0.414 1.954 -2.318; H 1.144 0.753 -3.395; H 2.166 1.957 -2.603; H 3.550 0.353 -1.582; H 2.667 -0.982 -2.329; H 2.858 -0.929 -0.570"}}, "rates": {"method": "Transition-state theory for this one path, with no tunnelling or recrossing. It's capped where the step or its reverse would outrun the collisions of hard spheres 5 Å across. It's the forward rate alone, in the high-pressure limit, so a small molecule at a reactor's pressure can be far slower, and a surface far faster. The rates aren't checked against measurements, and an error of 10 kJ/mol changes one 8-fold at 300 °C. The methods share their entropies, whose error can be tenfold too, and isn't in the spread.", "200 °C": {"log10_of_the_rate_per_s": {"ωB97M-V": -3.1, "PBE0-D3(BJ)": -4.2, "r²SCAN-D4": -3.8, "ωB97M(2)": -3.4, "CCSD(T)": -3.0}, "spread_across_methods_in_powers_of_ten": 1.1, "in_ωB97M-V": {"set_by": "the saddle", "ΔH_kJ_per_mol": 146, "log10_of_the_prefactor_of_exp(−ΔH/RT)_per_s": 13.0}}, "300 °C": {"log10_of_the_rate_per_s": {"ωB97M-V": -0.2, "PBE0-D3(BJ)": -1.1, "r²SCAN-D4": -0.8, "ωB97M(2)": -0.5, "CCSD(T)": -0.2}, "spread_across_methods_in_powers_of_ten": 0.9, "in_ωB97M-V": {"set_by": "the saddle", "ΔH_kJ_per_mol": 145, "log10_of_the_prefactor_of_exp(−ΔH/RT)_per_s": 13.0}}, "400 °C": {"log10_of_the_rate_per_s": {"ωB97M-V": 1.8, "PBE0-D3(BJ)": 1.0, "r²SCAN-D4": 1.3, "ωB97M(2)": 1.6, "CCSD(T)": 1.8}, "spread_across_methods_in_powers_of_ten": 0.8, "in_ωB97M-V": {"set_by": "the saddle", "ΔH_kJ_per_mol": 145, "log10_of_the_prefactor_of_exp(−ΔH/RT)_per_s": 13.1}}}, "species": [{"species": "Nb(NMe2)5", "name": "pentakis(dimethylamido)niobium", "formula": "C10H30N5Nb", "spin": "singlet", "starts_relaxed": {"by the learned potential": 40, "by DFT, until clearly higher": 1}, "in_PBE0-D3(BJ)": {"bonds_to_the_centre": [{"ligand": "NMe2", "count": 2, "distances_Å": {"Nb–N": 2.022}, "bond_order": 0.9, "relaxed_force_constant_N_per_m": 253, "ligand's_intrinsic_charge_e": -0.31}, {"ligand": "NMe2", "count": 2, "distances_Å": {"Nb–N": 2.04}, "bond_order": 0.9, "relaxed_force_constant_N_per_m": 243, "ligand's_intrinsic_charge_e": -0.31}, {"ligand": "NMe2", "count": 1, "distances_Å": {"Nb–N": 1.984}, "bond_order": 0.98, "relaxed_force_constant_N_per_m": 323, "ligand's_intrinsic_charge_e": -0.27}], "angles_degrees": {"N–Nb–N": [85, 87, 102, 109, 141, 156]}, "centre's_charge_e": {"intrinsic": 1.49, "Bader": 2.52}, "dipole_moment_D": 0.57, "highest_filled_level_eV": -5.45, "orbital_gap_eV": 4.81, "zero_point_energy_kJ_per_mol": 1075.5, "entropy_at_298_K_J_per_mol_K": 668, "strongest_harmonic_infrared_bands_[cm⁻¹,km/mol]": [[985, 512], [2956, 376], [2967, 619], [2978, 228], [2993, 389]], "atoms_Å": "Nb 0.000 0.000 0.000; C -3.018 -0.655 0.308; N -1.992 0.127 -0.322; C -2.547 1.195 -1.111; H -3.736 -1.043 -0.429; H -3.601 -0.068 1.036; H -2.585 -1.504 0.840; H -3.170 0.793 -1.923; H -1.760 1.798 -1.566; H -3.182 1.874 -0.523; C 1.181 -0.232 2.860; N 1.338 -0.444 1.449; C 2.522 -1.208 1.153; H 0.323 0.411 3.061; H 1.027 -1.176 3.407; H 2.073 0.241 3.297; H 2.529 -2.190 1.650; H 3.422 -0.671 1.487; H 2.619 -1.385 0.081; C -1.307 2.401 1.612; N -0.198 1.816 0.908; C 1.008 2.563 1.180; H -2.210 1.811 1.469; H -1.110 2.464 2.693; H -1.506 3.427 1.271; H 1.867 2.127 0.669; H 0.903 3.603 0.839; H 1.241 2.598 2.254; C -0.909 -2.513 -1.354; N -0.224 -2.020 -0.181; C -0.084 -3.073 0.787; H -1.040 -1.724 -2.096; H -0.336 -3.326 -1.822; H -1.904 -2.915 -1.113; H 0.534 -3.897 0.402; H -1.060 -3.511 1.049; H 0.372 -2.700 1.701; C 1.029 1.798 -2.227; N 0.966 0.468 -1.668; C 1.698 -0.479 -2.476; H 0.499 2.510 -1.596; H 0.580 1.828 -3.230; H 2.069 2.137 -2.324; H 2.762 -0.212 -2.533; H 1.312 -0.502 -3.505; H 1.620 -1.484 -2.063"}}, {"species": "NbH(NMe2)4", "name": "tetrakis(dimethylamido)hydridoniobium", "formula": "C8H25N4Nb", "spin": "singlet", "starts_relaxed": {"by the learned potential": 32, "by DFT, until clearly higher": 2}, "in_PBE0-D3(BJ)": {"bonds_to_the_centre": [{"ligand": "H", "count": 1, "distances_Å": {"Nb–H": 1.747}, "bond_order": 0.79, "relaxed_force_constant_N_per_m": 176, "ligand's_intrinsic_charge_e": -0.23}, {"ligand": "NMe2", "count": 4, "distances_Å": {"Nb–N": 1.996}, "bond_order": 0.91, "relaxed_force_constant_N_per_m": 268, "ligand's_intrinsic_charge_e": -0.31}], "angles_degrees": {"H–Nb–N": [72, 115, 129], "N–Nb–N": [97, 98, 100, 104, 116, 142]}, "centre's_charge_e": {"intrinsic": 1.33, "Bader": 2.38}, "dipole_moment_D": 1.73, "highest_filled_level_eV": -5.71, "orbital_gap_eV": 5.35, "zero_point_energy_kJ_per_mol": 878.6, "entropy_at_298_K_J_per_mol_K": 616, "strongest_harmonic_infrared_bands_[cm⁻¹,km/mol]": [[978, 323], [992, 198], [1805, 259], [2970, 495], [2979, 302]], "atoms_Å": "Nb 0.000 0.000 0.000; H 0.389 0.662 -1.569; C 2.633 -0.234 1.366; N 1.226 -0.493 1.495; C 0.861 -1.128 2.729; H 2.999 0.439 2.155; H 2.848 0.244 0.405; H 3.227 -1.158 1.414; H -0.217 -1.300 2.770; H 1.134 -0.514 3.601; H 1.358 -2.102 2.853; C -2.747 -1.346 -0.307; N -1.932 -0.338 0.330; C -2.736 0.523 1.167; H -2.153 -1.963 -0.977; H -3.554 -0.887 -0.895; H -3.222 -1.999 0.440; H -3.515 1.032 0.583; H -2.132 1.290 1.650; H -3.240 -0.054 1.955; C 0.390 3.079 -0.727; N 0.189 1.987 0.187; C 0.162 2.482 1.548; H 0.403 2.719 -1.752; H 1.339 3.599 -0.527; H -0.409 3.828 -0.630; H -0.656 3.201 1.696; H 0.032 1.677 2.274; H 1.100 2.998 1.801; C 0.877 -1.657 -2.586; N 0.422 -1.506 -1.233; C 0.369 -2.785 -0.556; H 0.931 -0.687 -3.073; H 1.871 -2.127 -2.626; H 0.198 -2.300 -3.164; H -0.286 -3.489 -1.090; H 1.364 -3.245 -0.481; H -0.027 -2.691 0.459"}}, {"species": "MeN=CH2", "name": "N-methylmethanimine", "formula": "C2H5N", "smiles": "C=NC", "spin": "singlet"}], "run_times": ["search over shapes, conformers and spins, with the learned potential OrbMol-v2, 3 runs (8 to 46 atoms): 23 to 698 s each on 4 vCPUs (AMD EPYC).", "PBE0-D3(BJ) relaxations and vibrations, in the DFT code, 2 runs (38 to 46 atoms): 480 to 822 s each on 16 vCPUs (AMD EPYC).", "single points in four functionals, with PBE0's charges and bond orders, in the DFT code, 3 runs (38 to 46 atoms): 203 to 380 s each on 16 vCPUs (AMD EPYC).", "PBE0-D3(BJ) relaxations and vibrations, in the DFT code (8 atoms): 34 s on 4 vCPUs (AMD EPYC).", "single points in four functionals, with PBE0's charges and bond orders, in the DFT code (8 atoms): 23 s on 4 vCPUs (AMD EPYC).", "PBE0 single points without and with spin–orbit coupling, in the DFT code, 3 runs (38 to 46 atoms): 26 to 61 s each on 16 vCPUs (AMD EPYC).", "CCSD(T) in a triple-zeta basis, and MP2 in a quadruple-zeta one, in the DFT code, 3 runs (38 to 46 atoms): 91 to 273 s each on one H200.", "PBE0 single points without and with spin–orbit coupling, in the DFT code (8 atoms): 4 s on 4 vCPUs (AMD EPYC).", "CCSD(T) in a triple-zeta basis, and MP2 in a quadruple-zeta one, in the DFT code (8 atoms): 6 s on 8 vCPUs (AMD EPYC).", "search for the saddle point, with the learned potential OrbMol-v2 (46 atoms): 2,293 s on 4 vCPUs (AMD EPYC).", "PBE0-D3(BJ) saddle search and vibrations, in the DFT code (46 atoms): 1,743 s on 16 vCPUs (AMD EPYC)."]}